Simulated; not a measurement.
{"material": "P4₂/mnm RuO₂(110) on P6/mmm MgB₂(10-11)", "family": "joints between two conductors", "design": {"substrate": "MgB2", "film": "RuO2", "fit": 1}, "method": "One abrupt interface between two stoichiometric slabs in vacuum, at 0 K, with the film strained to the substrate. Indices are on the axes of each space group's standard setting. Each crystal was relaxed beforehand in r²SCAN+rVV10 in VASP. The learned potential PET-MAD ranked its faces and endings, and with D3 chose the arrangement, and but for magnetic metals and some other magnets set the film's thinning and inner displacements and each slab's far face, which DFT holds as they are. r²SCAN+rVV10 in our DFT code (PAW, 480 eV, dipole correction) relaxed up to 6 Å on each side of the interface, and the same atoms of each slab alone, for up to three pairs of endings. The values are those of the pair with the highest work of separation less the cost of its two cuts, which is the potential's less what the bare slabs gain in DFT.", "check_against_measurements": {"summary": "The works were compared with published values for 30 pairs. The 6 pairs of solid elements, whose values rest on estimated surface energies, were 0.27 J/m² off (root mean square), but the 24 of a metal on a carbide, nitride or boride, mostly measured as liquid drops and then raised by 28% (the median by which the solid metals' calculated surface energies exceed their liquids' measured surface tensions), were 1.3 J/m² too high on average, and their differences hardly beat predicting none (1.15 against 1.26 J/m²). The work functions of 41 faces, nearly all of elements, were 0.31 eV off, and 0.11 eV too low on average. Works between other compounds, and the distance, are unchecked. About a fifth of the library was added after this comparison: most of its magnets, ordered alloys and semimetals, every crystal of over 24 atoms, and those with Pr, Nd or a noble gas.", "properties": {"work of separation": {"bar": "missed, with an error in a change of 1.18 J/m², against a bar of 0.45 and 1.44 for predicting no change", "least_change_taken_as_resolved": "1.45 J/m²"}, "contact potential": {"bar": "missed, with an error in a change of 0.41 eV, against a bar of 0.30 and 0.82 for predicting no change", "least_change_taken_as_resolved": "0.45 eV"}}}, "warnings": ["Nothing tests how far the two crystals would react in time, or whether this interface could be grown. Other faces, endings or oxygen contents can give very different values."], "substrate": {"formula": "MgB2", "space_group": "P6/mmm", "lattice_lengths_A": [3.068, 3.068, 3.491], "face": "(10-11)", "cells_in_the_ending": 1, "outer_planes_before_relaxing": "B, Mg at 0.4 Å, B at 0.7 Å, B at 2.1 Å", "on_the_relaxed_bare_face": "each element's outermost atom lies at a depth of 0.0 Å for B and 0.2 Å for Mg", "bare_work_function_eV": 3.6}, "film": {"formula": "RuO2", "space_group": "P4_2/mnm", "lattice_lengths_A": [4.469, 4.469, 3.11], "face": "(110)", "cells_in_the_ending": 1, "outer_planes_before_relaxing": "O, Ru₂O₂ at 1.2 Å, O at 2.5 Å", "on_the_relaxed_bare_face": "each element's outermost atom lies at a depth of 0.0 Å for O and 1.1 Å for Ru", "note": "The lattice lengths are the unstrained crystal's, and the bare levels the strained film's.", "bare_work_function_eV": 5.5}, "fit": "2 cells of RuO₂(110) on 3 of MgB₂(10-11), with [1-10] along [1-10-1], in 40.4 Å² and 102 atoms; the film is strained by +3.9% and −1.2% in the plane and −0.6% along its normal", "values": {"work_of_separation_J_per_m2": 3.09, "shortest_distance_across_A": 1.41, "contact_potential_eV": 1.9}, "standard_errors": {}, "definitions": {"work_of_separation_J_per_m2": "The energy to part the interface into two relaxed slabs, with the film still strained.", "shortest_distance_across_A": "The shortest distance between an atom of the substrate and one of the film.", "contact_potential_eV": "The film's work function less the substrate's, on the bare faces that join."}, "search": ["the learned potential PET-MAD, with D3's dispersion, relaxed 32 placings, and has a work of separation of 3.29 J/m² for this one", "MgB₂ ends, before relaxing and in one cell of its face, in B, Mg at 0.4 Å, B at 0.7 Å, B at 2.1 Å", "RuO₂ ends, before relaxing and in one cell of its face, in O, Ru₂O₂ at 1.2 Å, O at 2.5 Å"], "other_endings": [], "bonding": "shortest distance across 1.41 Å (O–B, the film's atom first); contacts within 1.17 times their covalent radii and 0.7 Å of both atoms' shortest: O–B 7.4 per nm² at 1.41–1.59 Å, O–Mg 7.4 per nm² at 2.02–2.06 Å, Ru–B 2.5 per nm² at 2.12 Å, Ru–Mg 7.4 per nm² at 2.68–2.72 Å", "structure": {"cell_A": [[-4.601, -4.387, 0.0], [4.601, -4.387, 0.0], [0.0, 0.0, 38.4]], "symbols": "B Mg B B Mg B B Mg B B Mg B B Mg B B Mg B B Mg B B Mg B B Mg B B Mg B B Mg B B Mg B B Mg B B Mg B B Mg B B Mg B B Mg B B Mg B O Ru Ru O O O O Ru Ru O O O O Ru Ru O O O O Ru Ru O O O O Ru Ru O O O O Ru Ru O O O O Ru Ru O O O O Ru Ru O O O", "substrate_atoms": 54, "positions_from_the_learned_potential_A": [[-1.53, -1.58, 7.36], [-0.0, -3.57, 7.49], [0.0, -1.13, 7.7], [0.0, -0.05, 9.27], [-1.54, -2.03, 9.71], [-0.0, -3.97, 9.95], [0.0, -2.91, 11.38], [-0.0, -0.43, 11.75], [-1.53, -2.36, 12.08], [3.07, -5.68, 13.49], [-0.0, -3.21, 13.82], [-0.0, -0.76, 14.18], [-1.52, -4.03, 15.58], [-1.55, -1.62, 15.86], [0.0, -3.49, 16.23], [0.05, -2.43, 17.84], [-1.55, -4.3, 18.06], [-1.68, -1.88, 18.28], [1.54, -1.58, 7.36], [3.06, -3.57, 7.49], [-1.53, -5.52, 7.7], [-1.53, -4.44, 9.27], [1.53, -2.03, 9.71], [3.07, -3.97, 9.95], [-1.53, -7.29, 11.38], [-1.54, -4.82, 11.75], [1.53, -2.36, 12.08], [-3.07, -5.68, 13.49], [3.07, -3.22, 13.82], [-1.53, -5.13, 14.18], [1.53, -4.03, 15.54], [1.55, -1.6, 15.91], [3.09, -3.51, 16.24], [-1.51, -6.81, 17.62], [1.52, -4.27, 17.85], [1.7, -1.78, 18.34], [0.0, -5.97, 7.36], [-3.07, -3.57, 7.49], [1.53, -5.52, 7.7], [1.53, -4.44, 9.27], [-0.0, -6.42, 9.71], [-3.07, -3.97, 9.95], [1.53, -7.29, 11.38], [1.53, -4.82, 11.75], [0.0, -6.75, 12.08], [-0.0, -5.68, 13.49], [-3.08, -3.22, 13.83], [1.53, -5.13, 14.16], [-0.0, -8.48, 15.58], [-0.0, -5.97, 15.92], [-3.09, -3.53, 16.29], [1.48, -6.87, 17.65], [4.55, -4.43, 18.06], [-0.02, -6.49, 18.46], [0.07, -7.8, 31.04], [2.37, -5.61, 29.81], [-1.08, -6.7, 29.98], [2.06, -3.66, 29.95], [0.37, -5.36, 29.95], [0.07, -7.8, 28.7], [2.37, -5.61, 27.94], [0.07, -7.8, 26.77], [1.22, -4.51, 26.75], [-0.22, -5.84, 26.75], [2.66, -3.18, 26.75], [2.37, -5.61, 25.54], [0.07, -7.8, 24.83], [2.37, -5.61, 23.62], [-1.09, -6.7, 23.62], [2.07, -3.64, 23.59], [0.36, -5.38, 23.62], [0.08, -7.79, 22.47], [2.36, -5.62, 21.67], [0.04, -7.75, 20.56], [1.3, -4.45, 20.49], [-0.16, -5.85, 19.81], [2.66, -3.12, 20.62], [2.79, -5.14, 19.14], [-2.23, -5.61, 31.04], [0.07, -3.41, 29.81], [-3.38, -4.51, 29.98], [-0.24, -1.47, 29.95], [-1.93, -3.16, 29.95], [-2.23, -5.61, 28.7], [0.07, -3.41, 27.94], [-2.23, -5.61, 26.77], [-1.08, -2.32, 26.75], [-2.52, -3.65, 26.75], [0.36, -0.99, 26.75], [0.07, -3.42, 25.54], [-2.23, -5.61, 24.83], [0.05, -3.42, 23.61], [-3.37, -4.52, 23.62], [-0.21, -1.46, 23.59], [-1.95, -3.18, 23.63], [-2.18, -5.56, 22.41], [-0.03, -3.51, 21.63], [-2.38, -5.61, 20.32], [-1.09, -2.3, 20.47], [-2.57, -3.64, 20.37], [0.3, -0.95, 20.6], [0.04, -3.48, 19.01]], "relaxed_positions_A": [[-1.53, -1.58, 7.36], [-0.0, -3.57, 7.49], [0.0, -1.13, 7.7], [0.0, -0.05, 9.27], [-1.54, -2.03, 9.71], [-0.0, -3.97, 9.95], [0.0, -2.91, 11.38], [-0.0, -0.43, 11.75], [-1.53, -2.36, 12.08], [3.07, -5.68, 13.49], [-0.0, -3.21, 13.86], [0.0, -0.76, 14.22], [-1.53, -4.07, 15.63], [-1.54, -1.62, 15.92], [-0.01, -3.5, 16.34], [0.03, -2.44, 17.89], [-1.54, -4.29, 18.21], [-1.69, -1.85, 18.34], [1.54, -1.58, 7.36], [3.06, -3.57, 7.49], [-1.53, -5.52, 7.7], [-1.53, -4.44, 9.27], [1.53, -2.03, 9.71], [3.07, -3.97, 9.95], [-1.53, -7.29, 11.38], [-1.54, -4.82, 11.75], [1.53, -2.36, 12.08], [-3.07, -5.68, 13.49], [3.07, -3.21, 13.85], [-1.54, -5.13, 14.23], [1.52, -4.07, 15.6], [1.55, -1.61, 15.98], [3.1, -3.53, 16.33], [-1.5, -6.86, 17.69], [1.51, -4.26, 17.98], [1.73, -1.78, 18.43], [0.0, -5.97, 7.36], [-3.07, -3.57, 7.49], [1.53, -5.52, 7.7], [1.53, -4.44, 9.27], [-0.0, -6.42, 9.71], [-3.07, -3.97, 9.95], [1.53, -7.29, 11.38], [1.53, -4.82, 11.75], [0.0, -6.75, 12.08], [0.0, -5.68, 13.49], [-3.07, -3.22, 13.85], [1.53, -5.14, 14.22], [-0.0, -8.51, 15.61], [-0.01, -5.98, 15.98], [-3.1, -3.54, 16.36], [1.47, -6.87, 17.71], [4.61, -4.46, 18.18], [-0.02, -6.5, 18.54], [0.1, -7.77, 31.14], [2.4, -5.58, 29.91], [-1.05, -6.68, 30.08], [2.1, -3.64, 30.05], [0.41, -5.33, 30.05], [0.1, -7.78, 28.8], [2.4, -5.58, 28.04], [0.1, -7.78, 26.87], [1.25, -4.49, 26.85], [-0.19, -5.82, 26.85], [2.69, -3.16, 26.85], [2.4, -5.58, 25.64], [0.1, -7.78, 24.93], [2.39, -5.58, 23.72], [-1.06, -6.67, 23.71], [2.11, -3.61, 23.69], [0.38, -5.35, 23.74], [0.13, -7.76, 22.57], [2.34, -5.61, 21.79], [-0.02, -7.73, 20.67], [1.26, -4.47, 20.64], [-0.2, -5.82, 19.85], [2.6, -3.12, 20.74], [2.79, -5.17, 19.26], [-2.2, -5.58, 31.14], [0.1, -3.39, 29.91], [-3.35, -4.48, 30.08], [-0.2, -1.44, 30.05], [-1.89, -3.14, 30.05], [-2.2, -5.59, 28.8], [0.1, -3.39, 28.04], [-2.2, -5.58, 26.87], [-1.05, -2.29, 26.85], [-2.49, -3.62, 26.85], [0.39, -0.96, 26.85], [0.1, -3.39, 25.64], [-2.2, -5.58, 24.93], [0.09, -3.39, 23.72], [-3.32, -4.49, 23.71], [-0.18, -1.42, 23.69], [-1.92, -3.15, 23.74], [-2.14, -5.54, 22.52], [-0.04, -3.5, 21.77], [-2.42, -5.6, 20.42], [-1.11, -2.3, 20.61], [-2.61, -3.62, 20.45], [0.27, -0.94, 20.71], [0.03, -3.43, 19.14]], "largest_force_eV_per_A": 0.069}, "run_times": ["structure search with the learned potential PET-MAD and D3 (102 atoms): 194 s on 16 vCPUs (AMD EPYC).", "r²SCAN+rVV10 relaxation of a slab in our DFT code, 3 runs (48 to 102 atoms): 42 to 246 s each on 16 vCPUs (AMD EPYC).", "r²SCAN+rVV10 single point of a slab in our DFT code, 3 runs (48 to 102 atoms): 37 to 131 s each on 16 vCPUs (AMD EPYC)."]}